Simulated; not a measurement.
{"formula": "Bi2In2Te5", "space_group": "P-3m1", "property": "one free layer's structure and bands, and the energy to peel it off the crystal", "method": {"name": "r²SCAN+rVV10", "program": "dft", "known_error": "In our tests its exfoliation energies lay within the wide scatter of measurements for three crystals and 35% under the one measurement for a fourth, and of gapless layers only graphene has been compared, whose work function it put 0.3 eV too low."}, "notes": ["The layer's values leave out spin–orbit coupling.", "The shortest contact between the crystal's layers is Te–Te.", "The layer was relaxed with about 14 Å of vacuum between its images, keeping its symmetry, and wasn't tested for distortions or unstable vibrations. Its cell is converged to about 0.3% by its stress, with any steps made between relaxations in fixed cells.", "The space group and the ground state are the bulk crystal's, as are the sizes of the errors in the later notes, though their warnings about the method hold for the layer too."], "values": {"exfoliation_energy_meV_per_Å2": 20.5, "exfoliation_energy_meV_per_atom": 37, "layer_band_gap_eV": 0.0, "layer_states_at_fermi_level_per_eV_per_atom": 0.52, "layer_work_function_eV": 5.0, "layer_magnetic_order": "none", "layer_thickness_between_outermost_nuclei_Å": 15.01, "layer_strain_when_freed_percent": -0.4, "layer_spacing_in_the_crystal_Å": 17.97, "shortest_contact_between_layers_Å": 3.88}, "structure": {"free_layer": {"layer_group_in_its_standard_setting": "p-3m1", "cell": {"a": 4.317, "b": 4.317, "gamma": 120.0}, "columns": ["element", "x", "y", "height_Å"], "atoms": [["Bi", 0.3333, 0.6667, -2.074], ["Bi", 0.6667, 0.3333, 2.074], ["In", 0.0, 0.0, -6.082], ["In", 0.0, 0.0, 6.082], ["Te", 0.3333, 0.6667, -7.503], ["Te", 0.6667, 0.3333, -3.929], ["Te", 0.0, 0.0, 0.0], ["Te", 0.3333, 0.6667, 3.929], ["Te", 0.6667, 0.3333, 7.503]], "relaxed_in": "r²SCAN+rVV10"}, "bulk_crystal": {"cell": {"a": 4.334, "c": 17.967}, "sites": [["Bi", "2d", "1/3", "2/3", 0.1151], ["In", "2c", 0, 0, 0.3381], ["Te", "1a", 0, 0, 0], ["Te", "2d", "1/3", "2/3", 0.4174], ["Te", "2d", "1/3", "2/3", 0.7823]], "relaxed_in": "r²SCAN+rVV10", "starting_structure": "a calculated one from the Alexandria database"}}, "ground_state": {"method": "r²SCAN+rVV10", "program": "dft", "energy_above_hull_meV_per_atom": 74, "magnetic_order": "none"}, "run_times": {"this_property": ["r²SCAN+rVV10 single point, 5 runs (9 atoms, 676 k-points): 6 to 28 s each on 16 vCPUs (AMD EPYC), summing to 73 s.", "r²SCAN+rVV10 single point, 2 runs (9 atoms, 169 k-points, cell with vacuum): 14 to 15 s each on 4 vCPUs (AMD EPYC).", "r²SCAN+rVV10 relaxation in a fixed cell, 3 runs (9 atoms, 169 k-points, cell with vacuum): from 8 s (4 steps) to 11 s (6 steps) on 16 vCPUs (AMD EPYC), summing to 28 s.", "r²SCAN+rVV10 single point with band energies (9 atoms, 169 k-points, bands at 60 k-points, cell with vacuum): 10 s on 16 vCPUs (AMD EPYC).", "Together these used 32 vCPU-minutes."]}}